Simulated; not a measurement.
{"formula": "Be2SnGeAs4", "space_group": "I-4", "property": "point defect", "of": {"defect": "C on As's site"}, "method": {"name": "HSE06 supercell at one k-point, with the atoms held where r²SCAN left them after a search in PBEsol, and corrected for its size", "program": "VASP 6.6.1, with our DFT code for the band gap and the permittivities, and pydefect 0.10.1 for the correction", "known_error": "Only two deep acceptors' levels were checked, which were 0.06 and 0.13 eV deeper than measured."}, "notes": ["Charges from +1 to −1 were calculated, in a supercell of 48 atoms whose images lie 10.3 Å apart. There, at one mean-value k-point, away from Γ, VASP relaxed six defect structures with PBEsol, and then, with r²SCAN, the best at each charge that the defect held. A relaxation stops, often at its first step in the second functional, once it is predicted to gain under 4 meV more in the first or 8 meV in the second, and that gain is counted. One that runs out of steps may have up to 50 meV left. The size correction (after Kumagai and Oba) uses a static permittivity of 12.8 to 12.9 by axis.", "Only the nearest neighbours are listed, so longer bonds may be left out.", "A shallow level's depth isn't the hybrid's own, since the model takes its mass and permittivity from the study in r²SCAN.", "The remaining notes are on the crystal's structure and ground state.", "With spin–orbit coupling a gap in r²SCAN is usually too narrow, so it needn't be nearer the real one than the gap without."], "values": {"host_band_gap_eV": 1.3, "stable_charges": [0, -1], "transition_levels": [{"charges": "0/-1", "above_valence_band_eV": 0.03, "below_conduction_band_eV": 1.28, "kind": "shallow acceptor"}]}, "structure": {"cell": {"a": 5.509, "c": 11.079}, "sites": [["Be", "2a", 0, 0, 0], ["Be", "2c", 0, 0.5, 0.25], ["Sn", "2b", 0, 0, 0.5], ["Ge", "2d", 0, 0.5, 0.75], ["As", "8g", 0.21, 0.2363, 0.1298]], "relaxed_in": "r²SCAN", "starting_structure": "a calculated one from the Open Quantum Materials Database"}, "ground_state": {"method": "r²SCAN", "program": "our DFT code", "energy_above_hull_meV_per_atom": 11, "magnetic_order": "none"}, "notes_on_the_results": {"notes": ["VASP then ran HSE06 on two of the defect's structures and on the perfect cell, with the atoms held. Those are the states that were stable in r²SCAN or might become so, and the hybrid hasn't tested any other charge. The valence-band top is the perfect cell's highest level, moved by r²SCAN's step from its k-point to the true top, and the gap of 1.3 eV is HSE06's by our DFT code. These values leave out spin–orbit coupling, which narrows the ground state's gap by 0.10 eV.", "As the Fermi level rises through the gap, the defect's charge goes from 0 to −1. (0/−1) is shallow: no deeper state of its hole was found, and a hydrogen-like model with a calculated band mass of 0.36 free-electron masses binds it by roughly 0.029 eV. No positive state was found to be stable in the gap.", "Counting from the valence-band top, the study from r²SCAN's energies, in the same gap, has (0/−1) shallow, about 0.029 eV from the valence-band top by a hydrogen-like model.", "At a charge of −1, it has 2 Be at 1.84 Å, 1 Ge at 2.01 Å and 1 Sn at 2.21 Å, where As had 2 Be at 2.26 to 2.29 Å, 1 Ge at 2.45 Å and 1 Sn at 2.59 Å.", "The remaining notes are on the crystal's structure and ground state.", "At its size, the gap in r²SCAN is typically 20 to 40% too narrow, by our tests, and can be under half the real one."]}, "run_times": {"this_property": ["Our DFT code, r²SCAN single point (8 atoms, 4×4×4 k-mesh): 7 s on 4 vCPUs (AMD EPYC).", "Our DFT code, HSE06 single point with band energies (8 atoms, 5×5×5 k-mesh, bands at 2 k-points): 60 s on 16 vCPUs (AMD EPYC).", "Our DFT code, r²SCAN single point with band energies (8 atoms, 128 k-points, bands at 4 k-points): 23 s on 4 vCPUs (Intel Xeon).", "Our DFT code, r²SCAN DFPT Γ-point phonons, permittivity and Born charges with their ground state (8 atoms, 128 k-points, 432-point k-mesh for the density and further k-points of its own for the field's response): 59 s on 16 vCPUs (AMD EPYC).", "pydefect, finite-size charge corrections, 7 runs: 2 to 3 s each on 4 vCPUs, summing to 15 s.", "Its runs, timed or not, include those on the perfect crystal, and the semilocal search for the defect's structures."]}}